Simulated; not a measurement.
{"formula": "C6H12K2MnN8O16", "space_group": "P-1", "property": "relaxed structure and formation energy", "method": {"name": "r²SCAN+U+rVV10 (U = 1.7 eV on Mn)", "program": "dft", "known_error": "On molecular and organic crystals with hydrogen in our tests, none with a Hubbard U, it put 14 formation energies 0.1 eV per atom below their measured enthalpies, and made volumes 5% too small, on average. Its competing phases and elements may have used one too. Put on one zero, their energies agreed within 0.13 meV per atom in nine of ten, but about one magnetic run in fifty ended in another state."}, "notes": ["The hull is built from a list of measured and predicted phases of these elements, in the same method. Most of those were relaxed by a learned potential and then loosely by DFT, which in a few left the potential's cell as it was.", "The energies of the metals with a U, and of O₂, F₂ and Cl₂, each have a shift that is fitted to measured formation enthalpies.", "The formation energy leaves out zero-point energy, which matters with so much hydrogen.", "An organic compound can lie far above the hull and still keep, since its bonds change only over high barriers.", "The groups are judged by their atoms' distances, and leave out bonds to metals.", "A label such as C1 counts that element's sites, in the structure's order.", "Our list of phases has no other structure of this formula, so none was compared.", "In our tests on oxides of divalent Mn or Ni, the gap in r²SCAN with a U was mostly too narrow, by up to 1.8 eV.", "r²SCAN+U+rVV10 can choose the wrong magnetic order, or give one to a crystal that really has none."], "caution": "Some of these results are doubtful; see the notes after them.", "structure": {"cell": {"a": 7.233, "b": 8.001, "c": 8.282, "alpha": 85.65, "beta": 79.15, "gamma": 78.51}, "sites": [["K", "2i", 0.0307, 0.2472, 0.4701], ["Mn", "1a", 0, 0, 0], ["C", "2i", 0.1901, 0.5818, 0.0248], ["C", "2i", 0.2874, 0.6847, 0.9], ["C", "2i", 0.4127, 0.5522, 0.8051], ["O", "2i", -0.0036, 0.2081, 0.8141], ["O", "2i", 0.0036, 0.4724, 0.7361], ["O", "2i", 0.1507, 0.1215, 0.1432], ["O", "2i", 0.2416, 0.9398, 0.5316], ["O", "2i", 0.2648, 0.8462, 0.8814], ["O", "2i", 0.3407, 0.5625, 0.3922], ["O", "2i", 0.412, 0.2859, 0.3716], ["O", "2i", 0.4658, 0.934, 0.2252], ["N", "2i", 0.0586, 0.6333, 0.1619], ["N", "2i", 0.2544, 0.412, 0.0002], ["N", "2i", 0.3873, 0.3953, 0.8686], ["N", "2i", 0.4399, 0.4321, 0.3273], ["H", "2i", 0.1889, 0.231, 0.0965], ["H", "2i", 0.27, 0.0454, 0.1669], ["H", "2i", 0.3034, 0.9021, 0.6252], ["H", "2i", 0.3446, 0.9262, 0.4356], ["H", "2i", 0.4371, -0.0039, 0.81], ["H", "2i", 0.5204, 0.8151, 0.1926]], "relaxed_in": "r²SCAN+U+rVV10 (U = 1.7 eV on Mn)", "before_relaxation": {"source": "a measured one from the Crystallography Open Database", "space_group": "P-1", "cell": {"a": 7.38, "b": 8.085, "c": 8.402, "alpha": 85.36, "beta": 78.15, "gamma": 78.3}, "sites": [["K", "2i", 0.0345, 0.2472, 0.4697], ["Mn", "1a", 0, 0, 0], ["C", "2i", 0.1879, 0.5838, 0.0242], ["C", "2i", 0.2841, 0.686, 0.9004], ["C", "2i", 0.4105, 0.5552, 0.8081], ["O", "2i", 0.0016, 0.2084, 0.815], ["O", "2i", 0.003, 0.471, 0.7358], ["O", "2i", 0.1507, 0.1189, 0.1403], ["O", "2i", 0.2336, 0.9369, 0.5324], ["O", "2i", 0.2589, 0.8474, 0.881], ["O", "2i", 0.3415, 0.5585, 0.387], ["O", "2i", 0.4146, 0.2847, 0.3693], ["O", "2i", 0.4658, 0.9356, 0.2254], ["N", "2i", 0.0571, 0.6344, 0.1611], ["N", "2i", 0.2535, 0.4134, 0.0019], ["N", "2i", 0.3877, 0.3983, 0.871], ["N", "2i", 0.4416, 0.4292, 0.324], ["H", "2i", 0.1829, 0.209, 0.0984], ["H", "2i", 0.2521, 0.0594, 0.1589], ["H", "2i", 0.2801, 0.9021, 0.615], ["H", "2i", 0.3275, 0.9278, 0.4556], ["H", "2i", 0.4523, 0.0032, 0.798], ["H", "2i", 0.4985, 0.8363, 0.193]]}}, "values": {"formation_energy_eV_per_atom": -0.726, "energy_above_hull_meV_per_atom": 414, "band_gap_eV": 1.39, "gap_is_direct": true, "least_direct_gap_eV": 1.39, "density_g_per_cm3": 2.11, "volume_Å3_per_atom": 10.24, "magnetic_order": "ferromagnetic", "kind_of_order_is_decided_in_this_method": false, "net_moment_μB_per_formula_unit": 5.0, "covalent_groups_of_non_metals_per_formula_unit": {"C3N4O5": 2, "H2O": 6}, "dimensions_of_bonding": 3, "is_polar": false, "nearest_neighbours_Å": {"O–H": 0.97, "O–N": 1.24, "C–O": 1.27, "N–N": 1.31, "C–N": 1.36, "Mn–O": 2.15, "K–O": 2.69}, "neighbours": {"K": "8 O at 2.69 to 2.91 Å", "Mn": "6 O (2 at 2.15, 2 at 2.16 and 2 at 2.18 Å) [MnO₆ octahedron, angles 84 to 96°]", "C1 and C3": "2 N at 1.36 to 1.40 Å and 1 C at 1.43 to 1.44 Å", "C2": "1 O at 1.27 Å and 2 C at 1.43 and 1.44 Å", "O1": "1 N at 1.27 Å, 1 Mn at 2.18 Å (N–O–Mn 127°) and 1 K at 2.81 Å", "O2": "1 N at 1.24 Å and 2 K at 2.71 and 2.91 Å", "O3": "2 H at 0.99 and 1.00 Å (106° apart), 1 Mn at 2.15 Å and 1 K at 2.88 Å", "O4": "2 H at 0.97 and 0.98 Å (105° apart) and 2 K at 2.69 and 2.70 Å (K–O–K 97°)", "O5": "1 C at 1.27 Å and 1 Mn at 2.16 Å (C–O–Mn 119°)", "O6 and O7": "1 N at 1.24 Å and 1 K at 2.80 to 2.88 Å", "O8": "2 H at 0.97 and 0.99 Å (109° apart)", "N1 and N4": "2 O at 1.24 to 1.27 Å and 1 C at 1.37 to 1.40 Å", "N2 and N3": "1 N at 1.31 Å and 1 C at 1.36 Å (N–N–C 108 to 109°)", "H1": "1 O at 1.00 Å, facing 1 N at 1.71 Å (O–H···N 175°)", "H2": "1 O at 0.99 Å, facing 1 O at 1.65 Å (O–H···O 173°)", "H3": "1 O at 0.97 Å, facing 1 O at 2.11 Å (O–H···O 146°)", "H4 and H5": "1 O at 0.97 to 0.98 Å, facing 1 O at 1.80 to 1.88 Å (O–H···O 160 to 175°)", "H6": "1 O at 0.99 Å, facing 1 N at 1.76 Å (O–H···N 179°)"}, "shortest_distances_of_other_pairs_Å": {"K–N": 3.17}, "lowest_mixture_of_other_formulas": [{"formula": "NH4HCO3", "space_group": "Pccn", "share_of_atoms": 0.407, "formation_energy_eV_per_atom": -0.981, "structure_is_from": "the Materials Project"}, {"formula": "KHCO3", "space_group": "P-1", "share_of_atoms": 0.267, "formation_energy_eV_per_atom": -1.69, "structure_is_from": "the Materials Project"}, {"formula": "N2", "share_of_atoms": 0.118}, {"formula": "MnCO3", "space_group": "R-3c", "share_of_atoms": 0.111, "formation_energy_eV_per_atom": -1.842, "structure_is_from": "the Materials Project"}, {"formula": "C3H3O3N3", "space_group": "C2/c", "share_of_atoms": 0.074, "formation_energy_eV_per_atom": -0.724, "structure_is_from": "the Materials Project"}, {"formula": "CO2", "space_group": "Pa-3", "share_of_atoms": 0.022, "formation_energy_eV_per_atom": -1.419, "structure_is_from": "the Materials Project"}], "energy_above_that_mixture_meV_per_atom": 414}, "measured": ["Measured at 163 K: a = 7.380 Å, b = 8.085 Å, c = 8.402 Å, α = 85.36°, β = 78.15° and γ = 78.30° (Dong et al., Dalton Transactions, 2022; COD 7710461). The relaxed volume is 4.0% smaller. In the measured cell, the relaxed fractional coordinates put every atom but H within 0.07 Å of its measured place, and every H within 0.21 Å. A measured place of H is often rough, above all where it was found with X-rays, which hardly see H and put it too near the atom that it is bonded to.", "Measured: volume 10.67 Å³/atom (163 K, diffraction)."], "notes_on_the_results": {"notes": ["DFT reaches this structure both by itself and after a learned potential has taken the relaxation's first steps. No distortion of lower symmetry was looked for, except any that an order of spins or orbitals brings, so the crystal may be unstable against one.", "The formation energy is relative to bcc K, Mn's fitted energy, graphite, O₂'s fitted energy, N₂ molecules and H₂ molecules.", "The relaxed crystal is itself among the listed phases, and the Materials Project or the COD lists a sample in its space group.", "The magnetic order is undecided, since the lowest states are too close to rank with confidence. The spins lie 7.2 Å or more apart and hardly couple, so they would be paramagnetic at all but the lowest temperatures.", "The gap depends on the order: in r²SCAN+U+rVV10 and on the same k-points, another state, with opposed spins and no net moment, has a gap that is 0.07 eV wider.", "Occupations of the d shells' natural orbitals, out of 1 for each spin, with U = 1.7 eV on Mn: Mn, majority 1.00 × 3, 0.99, 0.97 and minority 0.09, 0.08, 0.03, 0.02, 0.01.", "The band gap is direct, at the zone-boundary point k = (0, 0, 0.5). Both edges of the gap belong to the majority spin. The valence bands are as high at Γ, to within 0.01 eV. Here k is in the reciprocal axes of the conventional cell."]}, "run_times": {"relaxation_and_ground_state": ["The learned potential PET-OMat, first guess at the structure, which DFT may not use (45 atoms): 15 s on 4 vCPUs (Intel Xeon).", "r²SCAN+U+rVV10 single point, 14 runs (spin-polarised): from 13 s (45 atoms, 3×3×3 k-mesh) to 22 s (90 atoms, 16 k-points, light settings) on 16 vCPUs (AMD EPYC), summing to 3.9 min.", "r²SCAN+U+rVV10 relaxation, 6 runs (spin-polarised): from 24 s (45 atoms, 24 k-points, 2 steps) to 86 s (90 atoms, 48 k-points, 2 steps) on 16 vCPUs (AMD EPYC), summing to 5.1 min.", "r²SCAN+U+rVV10 single point with band energies, 2 runs (45 atoms, 96 k-points, spin-polarised): 49 s (bands at 14 k-points) and 93 s (bands at 106 k-points) on 16 vCPUs (AMD EPYC).", "Together these used 3.0 vCPU-hours."]}}